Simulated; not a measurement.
{"formula": "MgZnS2", "space_group": "Pmc2_1", "property": "point defect", "of": {"defect": "Fe on Mg's site"}, "method": {"name": "HSE06 supercell at one k-point, with the atoms held where r²SCAN left them after a search in PBEsol, and corrected for its size", "program": "VASP 6.6.1, with our DFT code for the band gap and the permittivities, and pydefect 0.10.1 for the correction", "known_error": "Twelve levels of V to Ni in five semiconductors, none an oxide or halide, lay 0.2 eV too near the valence band on average and up to 0.75."}, "notes": ["Charges from +4 to −2 were calculated, in a supercell of 48 atoms whose images lie 10.1 Å apart. There, at one mean-value k-point, away from Γ, VASP relaxed 32 defect structures with PBEsol, and then, with r²SCAN, the best at each charge that the defect held. A relaxation stops, often at its first step in the second functional, once it is predicted to gain under 4 meV more in the first or 8 meV in the second, and that gain is counted. One that runs out of steps may have up to 50 meV left. The size correction (after Kumagai and Oba) uses a static permittivity of 7.1 to 7.6 by axis.", "An electron that might trap itself beside it wasn't sought. Only the nearest neighbours are listed, so longer bonds may be left out.", "The remaining notes are on the crystal's structure and ground state.", "The gap in r²SCAN is typically 20 to 30% too narrow, by our tests."], "caution": "Some of these results are doubtful; see the notes after them.", "structure": {"cell": {"a": 3.906, "b": 6.795, "c": 6.368}, "sites": [["Mg", "2a", 0, 0.1708, 0], ["Zn", "2b", 0.5, 0.336, 0.5], ["S", "2a", 0, 0.1737, 0.3853], ["S", "2b", 0.5, 0.3434, 0.8679]], "relaxed_in": "r²SCAN", "starting_structure": "a calculated one from the Alexandria database"}, "values": {"host_band_gap_eV": 3.88, "stable_charges": [1, 0, -1], "transition_levels": [{"charges": "+1/0", "above_valence_band_eV": 0.97, "below_conduction_band_eV": 2.92}, {"charges": "0/-1", "above_valence_band_eV": 3.78, "below_conduction_band_eV": 0.1}]}, "ground_state": {"method": "r²SCAN", "program": "our DFT code", "energy_above_hull_meV_per_atom": 26, "magnetic_order": "none"}, "notes_on_the_results": {"notes": ["VASP then ran HSE06 on three of the defect's structures and on the perfect cell, with the atoms held. Those are the states that were stable in r²SCAN or might become so, with any other spin that lay lowest in PBEsol but that neither of the two could hold, and the hybrid hasn't tested any other charge. The valence-band top is the perfect cell's highest level, moved by r²SCAN's step from its k-point to the true top, and the gap of 3.9 eV is HSE06's by our DFT code.", "As the Fermi level rises through the gap, the defect's charge goes from +1 to 0, then −1. (+1/0) lies 0.97 eV above the valence-band top and 2.92 eV below the conduction-band bottom. (0/−1) lies 3.78 eV above the valence-band top and 0.10 eV below the conduction-band bottom.", "Counting from the valence-band top, the study from r²SCAN's energies, in the same gap, has (+1/0) at 1.44 eV; (0/−1) at 3.49 eV.", "At a charge of 0, with four unpaired electrons and 96% of the atoms' spin on one Fe, it has 4 S at 2.37 Å, where Mg had 4 S at 2.44 Å. At a charge of −1, with three unpaired electrons and 99% of the atoms' spin on one Fe, it has 4 S at 2.35 to 2.38 Å, where Mg had 4 S at 2.44 Å. At a charge of +1, with five unpaired electrons and 87% of the atoms' spin on one Fe, it has 4 S at 2.32 Å, where Mg had 4 S at 2.44 Å.", "At a charge of +3 at least one starting structure didn't settle, or rearranged the whole cell, and is left out. Where Fe has a partly filled d or f shell, its levels are less sure, since its structures and spins come from semilocal functionals, and a hybrid too can misplace such a shell.", "The level (0/−1) lies so near the conduction-band bottom that the charge −1 may not be stable. HSE06 often makes so wide a gap too narrow, by a few tenths of an eV or, in the widest, by over 2 eV, so levels may lie further from one edge or both than is given, and one just inside the true gap may be missed."]}, "run_times": {"this_property": ["Our DFT code, r²SCAN single point (8 atoms, 54 k-points): 7 s on 4 vCPUs (AMD EPYC).", "Our DFT code, HSE06 single point with band energies (8 atoms, 45 k-points, bands at 1 k-point): 25 s on 16 vCPUs (AMD EPYC).", "Our DFT code, r²SCAN single point with band energies (8 atoms, 128 k-points, bands at 4 k-points): 10 s on 4 vCPUs (AMD EPYC).", "Our DFT code, r²SCAN DFPT Γ-point phonons, permittivity and Born charges with their ground state (8 atoms, 54 k-points, further k-points of its own for the field's response): 44 s on 16 vCPUs (Intel Xeon).", "pydefect, finite-size charge corrections, 37 runs: 2 to 4 s each on 4 vCPUs (AMD EPYC), summing to 1.8 min.", "Its runs, timed or not, include those on the perfect crystal, and the semilocal search for the defect's structures."]}}